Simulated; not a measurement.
{"formula": "FeNiRh4Ga2", "space_group": "P4/mmm", "property": "plasma frequency and Fermi velocity", "method": {"name": "r²SCAN", "program": "The DFT code and BoltzTraP2 26.3.1", "known_error": "In our tests on 28 metals, its plasma frequencies missed the measured ones by 13% in the median and were mostly too high, most of all in the magnets Fe and FeSn, at 1.7 and 2.6 times the measured."}, "notes": ["BoltzTraP2 interpolated the bands from 189 irreducible k-points. The sums over the Fermi surface are at 300 K, without spin–orbit coupling. The plasma frequency is Drude's, unscreened. All electrons are taken to have one mean free path λ, which isn't calculated. Correlations that make electrons heavier are left out.", "These are the figures of the magnetic order that is given, and can change much with that order.", "The remaining notes are on the crystal's structure and ground state.", "r²SCAN can give a metal moments that are too large, or that the real one lacks, and can choose the wrong order."], "values": {"plasma_frequency_eV": 4.4, "rms_fermi_velocity_1e5_m_per_s": 3.94, "resistivity_times_mean_free_path_1e-16_ohm_m2": 16.4, "lowest_plasma_frequency_eV": 4.19, "highest_plasma_frequency_eV": 4.51, "resistivity_times_mean_free_path_along_best_axis_1e-16_ohm_m2": 14.4, "resistivity_times_mean_free_path_along_worst_axis_1e-16_ohm_m2": 22.7, "spin_polarisation_of_current_percent": 76}, "structure": {"cell": {"a": 4.205, "c": 5.963}, "sites": [["Fe", "1a", 0, 0, 0], ["Ni", "1d", 0.5, 0.5, 0.5], ["Rh", "4i", 0, 0.5, 0.2492], ["Ga", "1b", 0, 0, 0.5], ["Ga", "1c", 0.5, 0.5, 0]], "relaxed_in": "r²SCAN", "starting_structure": "a calculated one from the Open Quantum Materials Database"}, "ground_state": {"method": "r²SCAN", "program": "dft", "energy_above_hull_meV_per_atom": 0, "magnetic_order": "ferromagnetic"}, "notes_on_the_results": {"notes": ["The plasma frequency is 4.51 eV in the ab plane and 4.19 along c, with a root mean square of 4.40.", "The resistivity times λ is 14.4 × 10⁻¹⁶ Ω m² in the ab plane and 22.7 along c, with a harmonic mean of 16.4.", "The mean plasma frequency is 4.13 eV for the majority spin and 1.54 eV for the minority spin, which add in squares. In these sums the two spins have 0.07 and 0.56 states per eV and atom, with root-mean-square velocities of 10.8 and 1.47 × 10⁵ m/s. With one relaxation time, the current's spin polarisation is 76%, in favour of the majority spin."]}, "run_times": {"this_property": ["r²SCAN single point with band energies, 3 runs (8 atoms, 810 k-points, spin-polarised): from 13 s (bands at 84 k-points) to 21 s (bands at 320 k-points) on 16 vCPUs (AMD EPYC), summing to 55 s.", "BoltzTraP2, band interpolation and Boltzmann transport, 2 runs (8 atoms, 13 bands): 25 s (189 irreducible k-points) and 29 s (84 irreducible k-points) on 4 vCPUs (AMD EPYC).", "Together these used 18 vCPU-minutes."]}}